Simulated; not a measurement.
{"formula": "YIr2", "space_group": "P6_3/mmc", "property": "Mössbauer parameters", "of": {"nucleus": "193Ir"}, "method": {"name": "r²SCAN", "program": "dft", "known_error": "These runs use's own PAW data, which differ from the ground state's."}, "notes": ["Spin–orbit coupling is left out, which can move the gradients at and beside Ir. In our tests it moved some heavy elements' by next to nothing, and Bi's in Bi₂Se₃ by over half."], "structure": {"cell": {"a": 5.332, "c": 8.679}, "sites": [["Y", "4f", "1/3", "2/3", 0.0677], ["Ir", "2a", 0, 0, 0], ["Ir", "6h", 0.8302, 0.6604, 0.25]], "relaxed_in": "r²SCAN", "starting_structure": "a calculated one from the Alexandria database"}, "values": {"sites": {"Ir1": {"isomer_shift_mm_per_s": 1.04, "quadrupole_splitting_mm_per_s": -1.48, "Vzz_1e21_V_per_m2": -9.59, "asymmetry": 0, "Vzz_axis": "along c"}, "Ir2": {"isomer_shift_mm_per_s": 1.09, "quadrupole_splitting_mm_per_s": -3.12, "Vzz_1e21_V_per_m2": -20.2, "asymmetry": 0.03, "Vzz_axis": "at right angles to c"}}, "mean_isomer_shift_mm_per_s": 1.08}, "ground_state": {"method": "r²SCAN", "program": "dft", "energy_above_hull_meV_per_atom": 0, "magnetic_order": "none"}, "notes_on_the_results": {"notes": ["The parameters are for atoms at rest. Velocities are for the γ ray of 73 keV. The splitting has the sign of eQVzz, for the ground level's tabulated quadrupole moment Q of +751 mb (Stone, IAEA, INDC(NDS)-0833, 2021). A site's number counts its element's sites in the structure's order.", "By Löwdin's projections in the DFT code, Ir1's d orbitals hold 7.92 electrons, and dxy + dx²−y² − (dxz + dyz)/2 − dz² is +0.30, with z along the axis of Vzz; Ir2's d orbitals hold 7.97 electrons, and dxy + dx²−y² − (dxz + dyz)/2 − dz² is +0.20, with z along the axis of Vzz. These counts move charge from anions to cations, so they compare only between sites with like neighbours, and to about 0.03 electron. A positive imbalance makes Vzz more positive, but uneven p orbitals, which aren't counted, often outweigh it.", "The isomer shift is against Ir metal, from the density at the nucleus by a straight line that is fitted to the measured shifts of 7 sites. So few sites make the known error itself unsure, and five of them are complex ions, which we calculated in salts of our own choice."]}, "run_times": {"this_property": ["r²SCAN single point with electric field gradients (12 atoms, 1,152 k-points): 43 s on 4 vCPUs (Intel Xeon).", "r²SCAN single point with electric field gradients on a coarser k-mesh as a check (12 atoms, 600 k-points): 28 s on 4 vCPUs (Intel Xeon).", "r²SCAN single point (12 atoms, 600 k-points): 23 s on 4 vCPUs (AMD EPYC).", "Together these used 6.3 vCPU-minutes."]}}